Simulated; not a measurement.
{"formula": "CsCrSnSe4", "space_group": "Pm", "property": "effective masses", "method": {"name": "r²SCAN+rVV10 without spin–orbit coupling or phonons, as the bare bands' conductivity masses, averaged over each edge's carriers at 300 K", "program": "The DFT code and BoltzTraP2 26.3.1", "known_error": "We have no test on magnets, whose masses depend strongly on the functional."}, "notes": ["A carrier's mass is the harmonic mean over directions.", "The distance to the next band is the least at one k-point, among the states within 0.1 eV of the edge.", "Spin–orbit coupling on its heavy atoms can change the masses markedly.", "The moments are held in their order, which a real crystal may have lost at 300 K. Another order, even of nearly the same energy, can halve or double a heavy mass.", "Values are capped at 50 mₑ. A heavier mass is only rough, and the interpolation's noise can make it far too light.", "The remaining notes are on the crystal's structure and ground state.", "Without a U, the gap in r²SCAN+rVV10 of a compound with moments on an open d shell can be several times too narrow.", "r²SCAN+rVV10 can choose the wrong magnetic order, or give one to a crystal that really has none."], "values": {"electron_mass_mₑ": 0.59, "electron_masses_by_direction_mₑ": {"along a": 0.33, "along b": 0.51, "normal to the ab plane": 6.5}, "electron_density_of_states_mass_mₑ": 0.9, "effective_density_of_conduction_states_at_300_K_per_cm3": 2.1e+19, "distance_to_the_next_conduction_band_of_its_spin_eV": 1.11, "hole_mass_mₑ": 1.0, "hole_masses_by_direction_mₑ": {"along b": 0.63, "along a": 0.77, "normal to the ab plane": "over 50"}, "hole_density_of_states_mass_mₑ": 3.6, "effective_density_of_valence_states_at_300_K_per_cm3": 1.7e+20, "distance_to_the_next_valence_band_of_its_spin_eV": 0.0}, "structure": {"cell": {"a": 6.485, "b": 3.845, "c": 8.824, "beta": 105.09}, "sites": [["Cs", "1a", 0, 0, 0], ["Cr", "1a", 0.1329, 0, 0.5044], ["Sn", "1b", 0.6348, 0.5, 0.5051], ["Se", "1a", 0.5135, 0, 0.6816], ["Se", "1a", 0.7506, 0, 0.3272], ["Se", "1b", 0.0431, 0.5, 0.6699], ["Se", "1b", 0.2276, 0.5, 0.3403]], "relaxed_in": "r²SCAN+rVV10", "starting_structure": "a calculated one, made by putting other elements into a structure from the Materials Project or the Crystallography Open Database and relaxing it with the learned potential PET-OMat"}, "ground_state": {"method": "r²SCAN+rVV10", "program": "dft", "energy_above_hull_meV_per_atom": 0, "magnetic_order": "antiferromagnetic"}, "notes_on_the_results": {"notes": ["Holes: 0.63 mₑ along b, 0.77 along a and 57 normal to the ab plane, with a harmonic mean of 1.04. Their density-of-states mass, with all bands and valleys, is 3.64 mₑ. At the edge's own wavevector, the next band of its spin lies 0.08 eV lower. Among the states within 0.1 eV of the edge, that vertical distance falls to zero.", "The magnetic cell is twice as large as the crystal's primitive cell. That folds the bands, so the next band can be the same one, brought from another wavevector."]}, "run_times": {"this_property": ["r²SCAN+rVV10 single point with band energies, 6 runs (14 atoms, 84 k-points, spin-polarised): from 37 s (bands at 44 k-points) to 3.6 min (bands at 320 k-points) on 16 vCPUs, summing to 11 min.", "BoltzTraP2, band interpolation and Boltzmann transport (14 atoms, 14 bands, 817 irreducible k-points): 28 s on 4 vCPUs (AMD EPYC).", "Together these used 3.1 vCPU-hours."]}}